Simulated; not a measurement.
{"formula": "Na2SO4", "space_group": "Fddd", "property": "lattice thermal conductivity", "of": {"temperature_K": 300}, "method": {"name": "the phonons' Boltzmann equation with three-phonon, four-phonon and isotope scattering, and wave-like tunnelling between branches, on forces from r²SCAN", "program": "The DFT code, and phono3py 4.13, with our own scripts for the force constants, the four-phonon rates and the isotopes' scattering", "known_error": "In our test of r²SCAN near 300 K on 44 crystals that are bonded in three dimensions, it lay typically 13% above single crystals' measured values and 50% above polycrystals', and one in ten was off by a factor of 2. Our first tests had four-phonon rates from the quartic constants alone. With this record's method, on r²SCAN's or r²SCAN+rVV10's forces from the DFT code, 68 crystals' conductivities near 300 K lay a median of 12% above their measured values, and missed them by a factor of 1.3 on average. Most of those have no molecular ion."}, "notes": ["The conductivity is a mean over directions, for the perfect lattice as it is at 0 K, whether or not that survives to this temperature.", "The force constants were fitted to the forces in 100 randomly displaced supercells, with Born charges found by perturbation theory with r²SCAN.", "The strongest bonds set the cubic forces' share, which says little of a loosely held atom.", "The carriers' medians are weighted by the heat that each mode carries, and that of the free path needn't be the product of the other two. These medians follow whichever modes still carry the heat, so more scattering can raise them.", "Branches are counted from the lowest at each wavevector.", "The phonons' mesh has 540 wavevectors, and a listed mode's share of the heat is that of all its equivalent wavevectors together. The modes nearest Γ also stand for the longer waves that the mesh misses, so their shares, and those of the lowest frequencies, depend on the mesh. The four-phonon rates are sampled at random, so the lifetime and share of a mode that is scattered mostly that way can be far off.", "Tunnelling between branches is in the conductivity, and is left out of the shares of the heat and of the medians.", "The grains' walls are taken to scatter every phonon. The values by axis within one grain have the bulk crystal's tunnelling.", "Wavevectors q are in the reciprocal axes of the conventional cell.", "The remaining notes are on the crystal's structure and ground state.", "The gap in r²SCAN is typically 20 to 30% too narrow, by our tests."], "values": {"conductivity_W_per_m_K": 2.1, "conductivity_by_axis_W_per_m_K": {"a": 1.8, "b": 2.0, "c": 2.6}, "isotopically_pure_conductivity_W_per_m_K": 2.2, "conductivity_in_100_nm_grains_W_per_m_K": 1.9, "conductivity_by_axis_within_one_100_nm_grain_W_per_m_K": {"a": 1.6, "b": 1.8, "c": 2.3}, "frequency_below_which_heat_is_carried_in_100_nm_grains_cm-1": {"50%": 77, "90%": 178}, "percent_of_heat_by_the_lowest_three_branches_in_100_nm_grains": 62, "lattice_thermal_diffusivity_mm2_per_s": 0.92, "isochoric_heat_capacity_MJ_per_m3_K": 2.34, "heat_carriers": {"median_free_path_nm": 6.5, "median_speed_km_per_s": 2.5, "median_lifetime_ps": 2.5, "percent_of_heat_capacity_that_carries_half_the_heat": 1.9}, "frequency_below_which_heat_is_carried_cm-1": {"50%": 70, "90%": 168}, "percent_of_heat_by_frequency_cm-1": {"0 to 25": 8, "25 to 50": 20, "50 to 75": 26, "75 to 100": 13, "100 to 125": 10, "125 to 150": 9, "150 to 175": 5, "175 to 200": 3, "200 to 225": 1, "over 225": 5}, "percent_of_heat_by_branch": {"1": 24, "2": 22, "3": 20, "4": 3, "5": 3, "6": 4, "7 to 42": 24}, "modes_that_carry_the_most_heat": [{"branch": 3, "at": "q = (1/9, 1/5, 1/3)", "equivalent_wavevectors": 8, "frequency_cm-1": 68, "speed_km_per_s": 5.1, "lifetime_ps": 3.2, "percent_of_heat": 2.5}, {"branch": 3, "at": "q = (0, 1/5, 0)", "equivalent_wavevectors": 2, "frequency_cm-1": 35, "speed_km_per_s": 5.1, "lifetime_ps": 10, "percent_of_heat": 2.2}, {"branch": 3, "at": "q = (0, 1/5, 1/3)", "equivalent_wavevectors": 4, "frequency_cm-1": 64, "speed_km_per_s": 6.0, "lifetime_ps": 3.5, "percent_of_heat": 2.2}, {"branch": 3, "at": "q = (1/9, 0, 1/3)", "equivalent_wavevectors": 4, "frequency_cm-1": 64, "speed_km_per_s": 5.5, "lifetime_ps": 3.4, "percent_of_heat": 1.8}, {"branch": 1, "at": "q = (1/9, 1/5, 1/3)", "equivalent_wavevectors": 8, "frequency_cm-1": 38, "speed_km_per_s": 3.0, "lifetime_ps": 6.5, "percent_of_heat": 1.8}, {"branch": 1, "at": "q = (0, 1/5, 0)", "equivalent_wavevectors": 2, "frequency_cm-1": 17, "speed_km_per_s": 2.4, "lifetime_ps": 34, "percent_of_heat": 1.7}, {"branch": 2, "at": "q = (0, 1/5, 1/3)", "equivalent_wavevectors": 4, "frequency_cm-1": 40, "speed_km_per_s": 3.9, "lifetime_ps": 6.2, "percent_of_heat": 1.7}, {"branch": 2, "at": "q = (0, 0, 1/3)", "equivalent_wavevectors": 2, "frequency_cm-1": 26, "speed_km_per_s": 2.7, "lifetime_ps": 19, "percent_of_heat": 1.6}], "heat_capacity_weighted_anharmonic_linewidth_percent_of_frequency": 3.9, "that_linewidth_without_four_phonon_scattering_percent": 2.6, "cubic_forces_at_classical_thermal_displacements_percent_of_harmonic": 14, "four_phonon_percent_of_heat_carrying_phonons_scattering": 18, "tunnelling_percent_of_conductivity": 20}, "structure": {"origin_choice": 2, "cell": {"a": 5.855, "b": 9.73, "c": 12.268}, "sites": [["Na", "16f", 0.125, 0.4401, 0.125], ["S", "8a", 0.125, 0.125, 0.125], ["O", "32h", 0.0213, 0.285, 0.4433]], "relaxed_in": "r²SCAN", "starting_structure": "a measured one from the Crystallography Open Database"}, "ground_state": {"method": "r²SCAN", "program": "dft", "energy_above_hull_meV_per_atom": 0, "magnetic_order": "none"}, "notes_on_the_results": {"notes": ["The isotopes' scattering is by Tamura's formula, with each atom's density of modes from our own sum over 23,809 wavevectors, in place of phono3py's widths.", "The four-phonon rates are our own sum of the golden rule. Beside the quartic constants, their amplitude has the cubic ones in second order, which cancel much of the quartic term where stiff bonds swing. Here four-phonon scattering still gives much of the mean linewidth. Small errors in the fitted constants can spoil that cancellation, so the linewidth may be too high, and the conductivity too low.", "Resonances, which the three-phonon rates already count, are subtracted from the four-phonon ones, and a rate that then falls below zero is set to zero.", "The conductivity along c may not be converged, since the mesh of phonons has no more wavevectors along c than the coarser one that checks it.", "The conductivity would be 21% higher without four-phonon scattering, and 1% higher in the relaxation-time approximation.", "Our own correction for the longest sound waves, which phono3py's mesh samples poorly, gives 10% of the conductivity.", "Tunnelling isn't calculated again for the mean values without four-phonon scattering, with one isotope of each element and in grains, but is held at 0.44 W/(m K).", "By the fitted force constants, the lowest optical mode at Γ is 86 cm⁻¹, moving the atoms mostly along b, with 46% of its kinetic energy on Na, 40% on O and 14% on S; and the lowest mode of the waves that double the cell, at the zone-boundary point q = (0, 0, 1), is 56 cm⁻¹, with 41% of its kinetic energy on O, 38% on Na and 20% on S.", "A separate calculation of its harmonic spectrum, by frozen waves, found no imaginary mode at its own wavevectors."]}, "run_times": {"this_property": ["Drawing of randomly displaced supercells: 2 s on 4 vCPUs (AMD EPYC).", "r²SCAN single point, 64 runs: from 9 s (56 atoms, 2×2×2 k-mesh) to 17 s (70 atoms, 2×2×2 k-mesh) on 16 vCPUs (AMD EPYC), summing to 12 min.", "r²SCAN single point, 40 runs: from 10 s (42 atoms, 6 k-points) to 23 s (56 atoms, 6 k-points) on 4 vCPUs (AMD EPYC), summing to 12 min.", "r²SCAN DFPT permittivity and Born charges with their ground state (14 atoms, 63 k-points, further k-points of its own for the field's response): 9 s on 16 vCPUs (AMD EPYC).", "phono3py and our own script, phonon Boltzmann transport with three-phonon scattering and randomly sampled four-phonon processes, after a fit of force constants to given forces (14 atoms, 540 three-phonon q-points): 15 min on 16 vCPUs (AMD EPYC).", "Together these used 8.0 vCPU-hours."]}}